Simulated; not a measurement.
{"formula": "LaMnN3", "space_group": "C2/m", "property": "relaxed structure and formation energy", "method": {"name": "r²SCAN", "program": "dft", "known_error": "On compounds other than oxides and halides in our tests, it missed measured formation enthalpies by 0.06 eV per atom and volumes by 1.6% on average. Its competing phases and elements may have used any of our builds. Put on one zero, their energies agreed within 0.13 meV per atom in nine of ten, but about one magnetic run in fifty ended in another state."}, "notes": ["A learned potential took the relaxation's first steps, and DFT finished it. No distortion of lower symmetry was looked for, except any that an order of spins or orbitals brings, so the crystal may be unstable against one.", "The hull is built from a list of measured and predicted phases of these elements, in the same method. Most of those were relaxed by a learned potential and then loosely by DFT, which in a few left the potential's cell as it was.", "In our tests the cohesive energies of 22 transition metals missed by 0.4 eV per atom on average, and a compound carries its elements' errors in proportion.", "A label such as N1 counts that element's sites, in the structure's order.", "The relaxed crystal is itself among the listed phases, one from the Materials Project.", "r²SCAN can choose the wrong magnetic order, or give one to a crystal that really has none."], "caution": "Some of these results are doubtful; see the notes after them.", "structure": {"cell": {"a": 11.066, "b": 4.191, "c": 7.062, "beta": 120.02}, "sites": [["La", "4i", 0.2257, 0, 0.2573], ["Mn", "4i", 0.0419, 0, 0.6941], ["N", "4i", 0.1511, 0, 0.5449], ["N", "8j", 0.0845, 0.3508, 0.8814]], "relaxed_in": "r²SCAN", "before_relaxation": {"source": "a calculated one from the Materials Project", "space_group": "C2/m", "cell": {"a": 11.059, "b": 4.161, "c": 7.03, "beta": 120.3}, "sites": [["La", "4i", 0.2224, 0, 0.2527], ["Mn", "4i", 0.0418, 0, 0.6887], ["N", "4i", 0.1512, 0, 0.5443], ["N", "8j", 0.0839, 0.348, 0.8761]]}}, "values": {"formation_energy_eV_per_atom": -0.848, "energy_above_hull_meV_per_atom": 84, "cohesive_energy_eV_per_atom": 5.15, "band_gap_eV": 0.99, "gap_is_direct": false, "least_direct_gap_eV": 1.16, "density_g_per_cm3": 5.52, "volume_Å3_per_atom": 14.18, "magnetic_order": "antiferromagnetic", "kind_of_order_is_decided_in_this_method": true, "net_moment_μB_per_formula_unit": 0.0, "dimensions_of_bonding": 3, "is_polar": false, "nearest_neighbours_Å": {"N–N": 1.25, "Mn–N": 1.87, "La–N": 2.51}, "neighbours": {"La": "7 N at 2.51 to 2.80 Å, 4 Mn (1 at 3.15, 2 at 3.20 and 1 at 3.44 Å) and 2 La at 3.82 Å [2 more N at 3.40 Å]", "Mn": "4 N (2 at 1.87, 1 at 1.95 and 1 at 1.96 Å), 1 Mn at 2.42 Å and 4 La (1 at 3.15, 2 at 3.20 and 1 at 3.44 Å) [MnN₄ tetrahedron, angles 103 to 113°]", "N1": "2 Mn at 1.95 and 1.96 Å (76° apart) and 3 La (2 at 2.51 and 1 at 2.55 Å)", "N2": "1 N at 1.25 Å, 1 Mn at 1.87 Å (N–N–Mn 142°) and 2 La at 2.74 and 2.80 Å"}, "lowest_mixture_of_other_formulas": [{"formula": "La2MnN4", "space_group": "Pnma", "share_of_atoms": 0.7, "formation_energy_eV_per_atom": -1.161, "structure_is_from": "Alexandria"}, {"formula": "MnN", "space_group": "Fm-3m", "share_of_atoms": 0.2, "formation_energy_eV_per_atom": -0.587, "structure_is_from": "the Materials Project"}, {"formula": "N2", "space_group": "Pa-3", "share_of_atoms": 0.1, "formation_energy_eV_per_atom": -0.016, "structure_is_from": "the Materials Project"}], "energy_above_that_mixture_meV_per_atom": 84}, "notes_on_the_results": {"notes": ["Through its 7 N, La shares edges with 4 La and 3 Mn, and corners with 2 La and 4 Mn. Through its 4 N, Mn shares edges with 3 La and 1 Mn, and corners with 4 La.", "The formation energy is relative to double hcp La, antiferromagnetic δ-Mn (lower in r²SCAN than its usual form) and N₂ molecules.", "Another structure of this formula, one from the Materials Project in space group Cmcm, lies 66 meV per atom above the crystal.", "The band gap is indirect, from a point near k = (0, 0.4, 0) to the zone-boundary point k = (1, 0, −0.5). The least direct gap lies at the zone-boundary point k = (1, 0, −0.5). Here k is in the reciprocal axes of the conventional cell.", "Without a U, the gap in r²SCAN of a compound with moments on an open d shell can be several times too narrow."]}, "run_times": {"relaxation_and_ground_state": ["The learned potential PET-OMat, first guess at the structure, which DFT may not use (10 atoms): 10 s on 4 vCPUs (Intel Xeon).", "r²SCAN single point, 4 runs (10 atoms): from 10 s (72 k-points, spin-polarised) to 16 s (360 k-points, light settings) on 4 vCPUs (AMD EPYC), summing to 52 s.", "r²SCAN single point, 25 runs (spin-polarised): from 8 s (10 atoms, 300 k-points, light settings) to 40 s (20 atoms, 180 k-points, light settings) on 16 vCPUs (AMD EPYC), summing to 6.4 min.", "r²SCAN relaxation, 7 runs (spin-polarised): from 16 s (20 atoms, 72 k-points, 6 steps) to 24 s (10 atoms, 288 k-points, 7 steps) on 16 vCPUs (AMD EPYC), summing to 2.4 min.", "r²SCAN single point with band energies, 2 runs (10 atoms, 288 k-points, spin-polarised): 13 s (bands at 13 k-points) and 26 s (bands at 134 k-points) on 16 vCPUs (AMD EPYC).", "Together these used 2.6 vCPU-hours."]}}